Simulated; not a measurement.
{"formula": "Hf3NbFe4", "space_group": "P4/mmm", "property": "magnetic ground state among collinear orders", "method": {"name": "r²SCAN", "program": "dft", "known_error": "On metals of V to Ni other than oxides and halides in our tests, it told rightly whether a magnet has a net moment or is an antiferromagnet in 82 of 96, made strong magnets' net moments 14% too large on average, and gave moments to 13 of 22 that have no magnetic order. Its competing phases and elements may have used any of our builds. Put on one zero, their energies agreed within 0.13 meV per atom in nine of ten, but about one magnetic run in fifty ended in another state."}, "notes": ["The moments are spins alone, and a site's is that within a sphere whose radius is about 0.4 of its atom's shortest bond.", "A label such as Fe1 counts that element's sites, in the structure's order.", "The values with spin–orbit coupling rest on a further run, with no atom moved and the spins started along c. All the others leave it out.", "r²SCAN puts the magnetic metals Cr, Fe and Co too low in energy beside many of their compounds, so one that has been made can seem unstable, most of all where that element is among its competing phases.", "Plain r²SCAN's moments in the antiferromagnetic metals that we tested were about right where the measured ones are large, but 1 to 2 μB too high where those are about 2 μB or less. Plain r²SCAN also gives moments, small or large, to many metals that have no magnetic order."], "caution": "Some of these results are doubtful; see the notes after them.", "values": {"magnetic_order": "antiferromagnetic", "kind_of_order_is_decided_in_this_method": true, "net_moment_μB_per_formula_unit": 0.0, "site_moments_μB": {"Fe1": [1.13, -1.13], "Fe2": [1.51, -1.51]}, "with_spin_orbit": {"sizes_of_spin_moments_μB": {"Fe": {"from": 1.12, "to": 1.51}}}, "without_it_on_the_same_k_points": {"sizes_of_spin_moments_μB": {"Fe": {"from": 1.13, "to": 1.52}}}, "list_of_orders": [{"order": "the ground state's order (spins opposed in none of the Fe2–Fe2 pairs at 2.97 Å, half of the Fe1–Fe1 pairs at 3.11 Å, none at 3.14 Å and none of the Fe1–Fe2 pairs at 3.21 Å)", "energy_meV_per_magnetic_atom": -20}, {"order": "spins opposed in all of the Fe2–Fe2 pairs at 2.97 Å, none of the Fe1–Fe1 pairs at 3.11 Å, all at 3.14 Å and all of the Fe1–Fe2 pairs at 3.21 Å", "energy_meV_per_magnetic_atom": -9.1}, {"order": "spins opposed in all of the Fe2–Fe2 pairs at 2.97 Å (1.5 μB on only half of the Fe)", "energy_meV_per_magnetic_atom": -0.7}, {"order": "parallel spins (0.3 to 1.4 μB on Fe)", "energy_meV_per_magnetic_atom": 0}]}, "structure": {"cell": {"a": 3.11, "c": 12.601}, "sites": [["Hf", "1a", 0, 0, 0], ["Hf", "2g", 0, 0, 0.2505], ["Nb", "1b", 0, 0, 0.5], ["Fe", "2h", 0.5, 0.5, 0.1265], ["Fe", "2h", 0.5, 0.5, 0.3825]], "relaxed_in": "r²SCAN", "starting_structure": "a calculated one from the Alexandria database"}, "ground_state": {"method": "r²SCAN", "program": "dft", "energy_above_hull_meV_per_atom": 107}, "notes_on_the_results": {"notes": ["By their coarse meshes of k-points, the list's energies can be several meV off.", "Spins are parallel out to 2.96 Å, and opposed in half of the Fe1–Fe1 pairs at 3.11 Å and in half of the Fe2–Fe2 pairs at 3.11 Å. The spins form alternating (100) layers, 3.1 Å apart.", "This is the lowest state found from 34 collinear starts. The list's distances and energies, per Fe, are from rougher runs with fewer k-points, on the structure relaxed from parallel spins. With the two compared states relaxed and with the full k-points, this state lies 27 meV per Fe below parallel spins. The list leaves out further states, from +0.7 up.", "In its magnetic order, a distortion strains the crystal by up to 0.9%, which is averaged out in the structure that is given."]}}